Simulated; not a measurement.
{"material": "amorphous Si₅₃B₃₄H₁₃ at 2.191 g/cm³", "nominal_atomic_percent": {"B": 34.0, "H": 13.0, "Si": 53.0}, "how_its_cells_were_made": "Learned potentials (NEPs) cooled 6 melts of about 110 atoms (starting temperature 2200 to 2500 K) at 5.3 to 20 K/ps, at the stated density. Of several coolings of each, the amorphous one of lowest energy was annealed by the learned potential PET-MAD. The amorphous ones were 6 from NEP89. VASP, in r²SCAN+rVV10 without spin, then relaxed each glass's atoms at 0 K. Springs hindered gas molecules from forming while it was hot. The density is an input. So fast a quench leaves far more dangling bonds than a real film has, and the composition may really crystallise or unmix.", "cells": 6, "density": {"method": "It's an input.", "g_per_cm3": 2.19}, "pressure": {"method": "The static pressure at that density, in r²SCAN+rVV10 by our DFT code.", "known_error": "It was within 1.5 GPa of VASP's in 19 films. It depends on the quench, and isn't a prediction of a deposited film's stress.", "gpa": 0.1}, "thermal_conductivity": {"method": "Calculated by the harmonic theory of Allen and Feldman, in r²SCAN+rVV10 without spin, by our plane-wave PAW DFT code. That relaxed each cell's atoms again at its volume, to 0.003 eV/Å, and found its force constants by perturbation theory, at 500 eV and the k-point (¼, ¼, ¼). They were interpolated to 4×4×4 wavevectors, with the long-ranged forces of the Born charges. Those forces are left out in cells 1, 2, 3, 4 and 6, where the filled and empty levels at that k-point, which may be a defect's, lie within 0.5 eV, and the levels there are smeared by 0.05 eV. A mode's diffusivity sums its couplings to the others by the heat flux, and we gave that sum's delta function a Gaussian's standard deviation of 1.3 to 1.4 meV, which is four spacings of the lower half of the modes. The modes have Bose–Einstein statistics, and the structure is frozen at every temperature. Anharmonicity, the long free paths of sound waves, any electrons' heat and a film's interfaces are left out.", "known_error": "It failed its check, and can read far too low. For 17 films of silicon nitride, silicon and carbon at room temperature, it gave a median 0.7 of the measured value, and 0.4 to 1.0 for eight in ten. It told them apart no better than one constant does. Hydrogenated silicon came out at a third of the measured value, and a bulk diamond-like carbon at under a tenth. Three carbon films read 0.8 to 1.5 at room temperature, and 0.4 to 0.9 at 100 K.", "numerical_tests": "In tests on ten networks' cells, more k-points moved the value at 300 K by 1% or less, and the Born charges' forces by up to 3%. Twice the atoms raised silicon's by 11%. VASP's force constants, with our own sum, agreed within about 1% in one cell.", "cautions": ["Some of these results are doubtful; see the notes after them."], "at_300_k_w_per_m_k": 0.631, "its_standard_error_over_the_cells": 0.01, "by_cell_at_300_k_w_per_m_k": {"1": 0.612, "2": 0.577, "3": 0.67, "4": 0.664, "5": 0.65, "6": 0.613}, "thermal_diffusivity_at_300_k_mm2_per_s": 0.341, "by_temperature_w_per_m_k": {"100 K": 0.365, "150 K": 0.488, "200 K": 0.56, "250 K": 0.603, "300 K": 0.631, "400 K": 0.662, "500 K": 0.679, "600 K": 0.688}, "notes_on_the_results": {"cautions": ["In cell 3, halving or doubling the Gaussian changes the value at 300 K by 10%.", "In every cell, halving or doubling the Gaussian changes the value at 100 K by 11 to 18%."]}}, "minimum_thermal_conductivity": {"method": "Cahill and Pohl's formula, for comparison, with the speeds of sound from Voigt's averages of VASP's r²SCAN+rVV10 elastic constants. For those a learned potential proposed how the ions follow a strain.", "known_error": "For 17 films, the value at 300 K was a median 0.75 of the measured one, and 0.55 to 1.5 for eight in ten. It told them apart no better than one constant does.", "longitudinal_and_transverse_speeds_km_per_s": [8.18, 4.79], "at_300_k_w_per_m_k": 1.3, "at_high_temperature_w_per_m_k": 1.7}, "thermodynamics": {"method": "Our harmonic sums over the same r²SCAN+rVV10 modes of our DFT code, at constant volume.", "known_error": "They weren't checked against measurements. They leave out anharmonicity, expansion, the glass transition and the configurational entropy.", "heat_capacity_j_per_g_k": {"100 K": 0.276, "150 K": 0.458, "200 K": 0.615, "250 K": 0.743, "300 K": 0.844, "400 K": 0.985, "500 K": 1.07, "600 K": 1.13}, "vibrational_entropy_at_300_k_j_per_k_and_mole_of_atoms": 13.9, "zero_point_energy_mev_per_atom": 103.0}, "vibrations": {"method": "Our sums over the same harmonic r²SCAN+rVV10 modes and Allen–Feldman diffusivities of our DFT code, with the cells pooled. A participation ratio is 1 where all atoms share a mode's energy equally.", "known_error": "They weren't checked against measurements. In four cells of various glasses, VASP's wavenumbers agreed within about 5 cm⁻¹ (root mean square). So small a cell describes the lowest band poorly, and overstates a localised mode's participation ratio.", "columns": ["per cent of the modes", "their mean diffusivity in mm²/s", "per cent of the conductivity at 300 K", "their mean participation ratio at Γ", "per cent of the infrared intensity at Γ, by the Born charges of cell 5"], "by_wavenumber_per_cm": {"0 to 200": [18.1, 0.709, 57.5, 0.35, 4.4], "200 to 400": [24.0, 0.361, 34.2, 0.35, 9.6], "400 to 600": [24.1, 0.098, 7.5, 0.21, 11.9], "600 to 800": [14.7, 0.019, 0.6, 0.1, 19.6], "800 to 1000": [13.6, 0.012, 0.2, 0.09, 9.7], "1000 to 1200": [1.0, 0.001, 0.0, 0.05, 0.2], "1200 to 1400": [0.1, 0.0, 0.0, 0.01, 1.1], "1400 to 1600": [0.1, 0.0, 0.0, 0.01, 0.5], "1600 to 1800": [0.1, 0.0, 0.0, 0.01, 0.0], "1800 to 2000": [0.2, 0.031, 0.0, 0.01, 36.6], "2000 to 2200": [0.8, 0.0, 0.0, 0.01, 1.5], "2200 to 2400": [0.5, 0.0, 0.0, 0.01, 0.0], "2400 to 2600": [1.7, 0.001, 0.0, 0.01, 3.6], "2600 to 2800": [1.1, 0.001, 0.0, 0.01, 1.3]}}, "run_times": ["r²SCAN+rVV10 relaxation, perturbation theory and Allen–Feldman sums in our DFT code, 5 runs (107 to 111 atoms): 517 to 698 s each on 16 vCPUs (AMD EPYC).", "r²SCAN+rVV10 relaxation, perturbation theory with a field and Allen–Feldman sums in our DFT code (110 atoms): 716 s on 16 vCPUs (AMD EPYC)."]}